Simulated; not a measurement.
{"formula": "UO2(O2)·4H2O", "space_group": "C2/c", "property": "Bader charges", "method": {"name": "r²SCAN+rVV10, with Bader's analysis of the density", "program": "our DFT code", "known_error": "In our tests on over 100 crystals, our DFT code's and VASP's mean charges of an element differed by 0.01 e in the median, and by about 0.3 e at most, in perchlorates, where our DFT code's match a calculation with all the electrons."}, "notes": ["Sites are numbered by element in the order of the structure's list, and are given only where an element's atoms differ by 0.05 e or more.", "A Bader charge is not an oxidation state: in a salt it's usually smaller, and in an alloy it also counts how the atoms share the space.", "Our own script averages the atoms' charges, and gives any maximum of the density on a bond between two like atoms of a non-metal or metalloid to those atoms.", "The values leave out spin–orbit coupling.", "The remaining notes are on the crystal's structure and ground state.", "Where empty 5f levels set the gap, that in r²SCAN+rVV10 can be far narrower than a hybrid functional's, and we haven't tested it against measurement.", "With spin–orbit coupling a gap in r²SCAN+rVV10 is usually too narrow, so it needn't be nearer the real one than the gap without."], "values": {"mean_charges_e": {"U": 3.05, "O": -1.03, "H": 0.64}, "charges_of_unlike_sites_e": {"O1": -0.96, "O2": -0.62, "O3": -1.24, "O4": -1.28}, "mean_basin_volumes_Å3": {"U": 14.3, "O": 16.4, "H": 1.6}}, "structure": {"cell": {"a": 13.683, "b": 6.575, "c": 8.521, "beta": 123.87}, "sites": [["U", "4a", 0, 0, 0], ["O", "8f", 0.0167, 0.2564, 0.086], ["O", "8f", 0.0634, 0.1186, 0.8063], ["O", "8f", 0.1589, 0.4884, 0.955], ["O", "8f", 0.2084, 0.0621, 0.674], ["H", "8f", 0.0971, 0.4161, 0.4305], ["H", "8f", 0.1187, 0.3596, 0.8945], ["H", "8f", 0.2406, 0.4548, 0.3739], ["H", "8f", 0.2408, 0.4566, 0.1871]], "relaxed_in": "r²SCAN+rVV10", "starting_structure": "a calculated one from the Materials Project"}, "ground_state": {"method": "r²SCAN+rVV10", "program": "our DFT code", "energy_above_hull_meV_per_atom": 18, "magnetic_order": "none"}, "run_times": {"this_property": ["Our DFT code, r²SCAN+rVV10 single point with Bader charges (34 atoms, 135 k-points): 25 s on 16 vCPUs (AMD EPYC)."]}}